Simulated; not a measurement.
{"formula": "Na4Mn3TiSe8", "space_group": "R-3m", "property": "relaxed structure and formation energy", "method": {"name": "r²SCAN", "program": "dft", "known_error": "On magnetic metals in our tests, it missed measured formation enthalpies by 0.08 eV per atom and volumes by 2% on average. Its competing phases and elements may have used any of our builds. Put on one zero, their energies agreed within 0.13 meV per atom in nine of ten, but about one magnetic run in fifty ended in another state."}, "notes": ["A learned potential took the relaxation's first steps, and DFT finished it. No distortion of lower symmetry was looked for, except any that an order of spins or orbitals brings, so the crystal may be unstable against one.", "The hull is built from a list of measured and predicted phases of these elements, in the same method. Most of those were relaxed by a learned potential and then loosely by DFT, which in a few left the potential's cell as it was.", "In our tests the cohesive energies of 22 transition metals missed by 0.4 eV per atom on average, and a compound carries its elements' errors in proportion.", "The states at the Fermi level are averaged over about 0.1 eV.", "A label such as Na1 counts that element's sites, in the structure's order.", "Our list of phases has no other structure of this formula, so none was compared.", "Without a U, r²SCAN can turn an insulating sulfide or selenide with moments into a metal, as r²SCAN did GaV₄S₈ in our tests, though most such metals had no gap in HSE06 either.", "r²SCAN can give a metal moments that are too large, or that the real one lacks, and can choose the wrong order."], "caution": "Some of these results are doubtful; see the notes after them.", "structure": {"cell": {"a": 7.624, "c": 20.561}, "sites": [["Na", "3a", 0, 0, 0], ["Na", "9e", 0.5, 0, 0], ["Mn", "9d", 0.5, 0, 0.5], ["Ti", "3b", 0, 0, 0.5], ["Se", "6c", 0, 0, 0.2355], ["Se", "18h", 0.1633, 0.8367, 0.5699]], "relaxed_in": "r²SCAN", "before_relaxation": {"source": "a calculated one from the Alexandria database", "space_group": "R-3m", "cell": {"a": 7.636, "c": 20.762}, "sites": [["Na", "3a", 0, 0, 0], ["Na", "9e", 0.5, 0, 0], ["Mn", "9d", 0.5, 0, 0.5], ["Ti", "3b", 0, 0, 0.5], ["Se", "6c", 0, 0, 0.2342], ["Se", "18h", 0.1646, 0.8354, 0.5688]]}}, "values": {"formation_energy_eV_per_atom": -1.129, "energy_above_hull_meV_per_atom": 2, "cohesive_energy_eV_per_atom": 3.56, "band_gap_eV": 0.0, "states_at_fermi_level_per_eV_per_atom": 0.34, "unenhanced_sommerfeld_coefficient_mJ_per_K2_per_mol_of_atoms": 0.8, "density_g_per_cm3": 4.51, "volume_Å3_per_atom": 21.56, "magnetic_order": "ferromagnetic", "kind_of_order_is_decided_in_this_method": false, "net_moment_μB_per_formula_unit": 13.0, "dimensions_of_bonding": 3, "is_polar": false, "nearest_neighbours_Å": {"Ti–Se": 2.59, "Mn–Se": 2.62, "Na–Se": 2.95}, "neighbours": {"Na1": "6 Se at 3.00 Å [NaSe₆ octahedron, angles 81 to 99°]", "Na2": "6 Se (4 at 2.95 and 2 at 2.98 Å) [NaSe₆ octahedron, angles 79 to 101°]", "Mn": "6 Se (2 at 2.62 and 4 at 2.65 Å) [MnSe₆ octahedron, angles 85 to 95°]", "Ti": "6 Se at 2.59 Å [TiSe₆ octahedron]", "Se1": "3 Mn at 2.62 Å and 3 Na at 2.98 Å", "Se2": "1 Ti at 2.59 Å, 2 Mn at 2.65 Å and 3 Na (2 at 2.95 and 1 at 3.00 Å)"}, "shortest_distances_of_other_pairs_Å": {"Na–Na": 3.81, "Mn–Mn": 3.81, "Mn–Ti": 3.81}, "lowest_mixture_of_other_formulas": [{"formula": "Na2Mn2Se3", "space_group": "C2/c", "share_of_atoms": 0.438, "formation_energy_eV_per_atom": -1.138, "structure_is_from": "the Materials Project"}, {"formula": "Na2TiSe3", "space_group": "C2/m", "share_of_atoms": 0.375, "formation_energy_eV_per_atom": -1.349, "structure_is_by_analogy": true}, {"formula": "MnSe2", "space_group": "P-3m1", "share_of_atoms": 0.188, "formation_energy_eV_per_atom": -0.675, "structure_is_from": "our own calculations"}], "energy_above_that_mixture_meV_per_atom": 2}, "notes_on_the_results": {"notes": ["Through its 6 Se, Na1 shares edges with 6 Na and 6 Mn, and corners with 6 Ti. Through its 6 Se, Na2 shares edges with 6 Na, 4 Mn and 2 Ti, and corners with 6 Mn. Through its 6 Se, Mn shares edges with 6 Na, 4 Mn and 2 Ti, and corners with 6 Na. Through its 6 Se, Ti shares edges with 6 Na and 6 Mn, and corners with 6 Na.", "The formation energy is relative to bcc Na, antiferromagnetic δ-Mn (lower in r²SCAN than its usual form), ω-Ti (lower in r²SCAN than its usual form) and trigonal Se.", "The MnSe₂ in the mixture lies 47 meV per atom below a measured form, which is in space group Pa-3 (COD 1010097).", "The relaxed crystal is itself among the listed phases, one from Alexandria.", "The magnetic order is undecided, since the lowest states are too close to rank with confidence.", "The Ti ions lie on a symmetry axis and, by a rough count from the net moment, may have their d level partly filled, and no run started from a Jahn–Teller distortion that alternates from ion to ion. So r²SCAN could have missed a gap that needs such a distortion, or an order of the orbitals or charges."]}, "run_times": {"relaxation_and_ground_state": ["The learned potential PET-OMat, first guess at the structure, which DFT may not use (16 atoms): 9 s on 4 vCPUs (AMD EPYC).", "r²SCAN single point (16 atoms, 3×3×3 k-mesh, spin-polarised): 18 s on 4 vCPUs (Intel Xeon).", "r²SCAN single point, 22 runs (spin-polarised): from 9 s (16 atoms, 5×5×5 k-mesh, light settings) to 3.3 min (64 atoms, 196 k-points) on 16 vCPUs (Intel Xeon), summing to 18 min.", "r²SCAN relaxation (16 atoms, 5×5×5 k-mesh, spin-polarised, 6 steps): 30 s on 16 vCPUs (Intel Xeon).", "r²SCAN single point with band energies, 2 runs (16 atoms, 784 k-points, spin-polarised): 55 s (bands at 90 k-points) and 74 s (bands at 3 k-points) on 16 vCPUs (Intel Xeon).", "Together these used 5.6 vCPU-hours."]}}